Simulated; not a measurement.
{"formula": "WFe14Si", "space_group": "Cmmm", "property": "electric field gradients and quadrupole couplings", "method": {"name": "r²SCAN", "program": "dft", "known_error": "In our tests on 74 crystals, none a known magnet or with a U, 83 quadrupole couplings lay typically 10% from the measured ones, but small ones can be far off, and in four salts with nearly degenerate d orbitals Fe's Mössbauer splittings were mostly 1.6 to 3 times too large."}, "notes": ["The gradients are for atoms at rest. Vzz is the tensor's principal value of largest size. A site's number counts its element's sites in the structure's order.", "Spin–orbit coupling is left out, which can move the gradients at and beside W. In our tests it moved some heavy elements' by next to nothing, and Bi's in Bi₂Se₃ by over half.", "We haven't compared a gradient at W with measurement, so the known error doesn't cover it.", "The gradients are those of the magnetic state, whose order, uneven filling of the orbitals or slight distortion can give a site a gradient or an asymmetry that the structure's symmetry forbids. Where it makes a site's atoms differ, the largest is given.", "The remaining notes are on the crystal's structure and ground state.", "r²SCAN puts the magnetic metals Cr, Fe and Co too low in energy beside many of their compounds, so one that has been made can seem unstable, most of all where that element is among its competing phases.", "r²SCAN can give a metal moments that are too large, or that the real one lacks, and can choose the wrong order."], "caution": "Some of these results are doubtful; see the notes after them.", "values": {"sites": {"W": {"Vzz_1e21_V_per_m2": 13.9, "asymmetry": 0.47}, "Fe1": {"Vzz_1e21_V_per_m2": -0.4, "asymmetry": 0.42, "Vzz_axis": "along b"}, "Fe2": {"Vzz_1e21_V_per_m2": 0.26, "asymmetry": 0.57, "Vzz_axis": "along b"}, "Fe3": {"Vzz_1e21_V_per_m2": 4.63, "asymmetry": 0.74, "Vzz_axis": "towards a neighbouring Si"}, "Fe4": {"Vzz_1e21_V_per_m2": -0.6, "asymmetry": 0.59, "Vzz_axis": "at 15° to its shortest bond (to Fe)"}, "Fe5": {"Vzz_1e21_V_per_m2": 2.62, "asymmetry": 0.14, "Vzz_axis": "at 58° to its shortest bond (to Fe)"}, "Fe6": {"Vzz_1e21_V_per_m2": 2.12, "asymmetry": 0.35, "Vzz_axis": "at 58° to its shortest bond (to Fe)"}, "Si": {"Vzz_1e21_V_per_m2": -0.71, "asymmetry": 0.86}}}, "structure": {"cell": {"a": 5.773, "b": 8.104, "c": 8.102}, "sites": [["W", "2a", 0, 0, 0], ["Fe", "2c", 0.5, 0, 0.5], ["Fe", "2d", 0, 0, 0.5], ["Fe", "4e", 0.25, 0.25, 0], ["Fe", "4f", 0.25, 0.25, 0.5], ["Fe", "8n", 0, 0.2523, 0.2486], ["Fe", "8o", 0.2517, 0, 0.2547], ["Si", "2b", 0.5, 0, 0]], "relaxed_in": "r²SCAN", "starting_structure": "a calculated one from the Alexandria database"}, "ground_state": {"method": "r²SCAN", "program": "dft", "energy_above_hull_meV_per_atom": 57, "magnetic_order": "ferrimagnetic"}, "notes_on_the_results": {"notes": ["At Fe1, a coarser mesh of k-points changes the gradient by 14%.", "At Fe2, a coarser mesh of k-points changes the gradient by 19%.", "At Fe4, a coarser mesh of k-points changes the gradient by 12%.", "By Löwdin's projections, Fe3's d orbitals hold 6.85 electrons, and dxy + dx²−y² − (dxz + dyz)/2 − dz² is +0.15, with z along the axis of Vzz; Fe5's d orbitals hold 6.76 electrons, and dxy + dx²−y² − (dxz + dyz)/2 − dz² is +0.06, with z along the axis of Vzz; Fe6's d orbitals hold 6.80 electrons, and dxy + dx²−y² − (dxz + dyz)/2 − dz² is +0.06, with z along the axis of Vzz. These counts move charge from anions to cations, so they compare only between sites with like neighbours, and to about 0.03 electron. A positive imbalance makes Vzz more positive, but uneven p orbitals, which aren't counted, often outweigh it.", "At W and Si, a coarser mesh of k-points may change the gradient by up to a quarter, or by 0.04 × 10²¹ V/m² where it is small.", "Where the asymmetry is near 1, Vzz's sign and axis say little."]}, "run_times": {"this_property": ["r²SCAN single point with electric field gradients, 2 runs (16 atoms, spin-polarised): 57 s (500 k-points) and 1.7 min (968 k-points) on 16 vCPUs (AMD EPYC).", "r²SCAN single point (16 atoms, 1,024 k-points, spin-polarised): 1.8 min on 16 vCPUs (AMD EPYC).", "Together these used 72 vCPU-minutes."]}}